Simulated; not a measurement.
{"formula": "Ag2PuF6", "space_group": "Immm", "property": "Bader charges", "method": {"name": "r²SCAN+U (U = 1 eV on Pu), with Bader's analysis of the density", "program": "our DFT code", "known_error": "In our tests on over 100 crystals, our DFT code's and VASP's mean charges of an element differed by 0.01 e in the median, and by about 0.3 e at most, in perchlorates, where our DFT code's match a calculation with all the electrons."}, "notes": ["A Bader charge is not an oxidation state: in a salt it's usually smaller, and in an alloy it also counts how the atoms share the space.", "Our own script averages the atoms' charges, and gives any maximum of the density on a bond between two like atoms of a non-metal or metalloid to those atoms.", "The values leave out spin–orbit coupling.", "The remaining notes are on the crystal's structure and ground state.", "r²SCAN+U can choose the wrong magnetic order, or give one to a crystal that really has none."], "caution": "The crystal's structure or ground state is in some doubt; see the notes after the results.", "values": {"mean_charges_e": {"Ag": 0.83, "Pu": 2.77, "F": -0.74}, "mean_basin_volumes_Å3": {"Ag": 19.3, "Pu": 15.4, "F": 13.5}}, "structure": {"cell": {"a": 3.971, "b": 5.656, "c": 12.041}, "sites": [["Ag", "4i", 0, 0, 0.3246], ["Pu", "2a", 0, 0, 0], ["F", "4h", 0, 0.281, 0.5], ["F", "8l", 0, 0.2336, 0.1469]], "relaxed_in": "r²SCAN+U (U = 1 eV on Pu)", "starting_structure": "a guess, made by putting other elements into another crystal's structure, and relaxing or resizing it with learned potentials"}, "ground_state": {"method": "r²SCAN+U", "program": "our DFT code", "energy_above_hull_meV_per_atom": 16, "magnetic_order": "ferromagnetic", "kind_of_order_is_decided_in_this_method": false}, "notes_on_the_results": {"notes": ["The remaining notes are on the crystal's structure and ground state.", "The crystal lies 16 meV per atom above another structure of this formula, one from our own calculations in space group P-62m.", "The ground state's moments on plutonium are the spins alone, without the orbital moments that spin–orbit coupling brings. The real moments on plutonium, and their order, may be quite different, or they may vanish.", "The magnetic order is undecided, since the lowest states are too close to rank with confidence.", "The gap depends on the order: in r²SCAN+U and on the same k-points, another state, with opposed spins and no net moment, has a gap that is 0.11 eV wider.", "An order of the f orbitals strains the crystal by up to 0.3% and shifts atoms by up to 0.02 Å, which is averaged out in the structure that is given."]}, "run_times": {"this_property": ["Our DFT code, r²SCAN+U single point with Bader charges (9 atoms, 320 k-points, spin-polarised): 32 s on 16 vCPUs (Intel Xeon)."]}}